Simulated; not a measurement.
{"formula": "Cu2ZnSnSeS3", "space_group": "P1", "property": "point defect", "of": {"defect": "interstitial H"}, "method": {"name": "HSE06 supercell at one k-point, with the atoms held where r²SCAN left them after a search in PBEsol, and corrected for its size", "program": "VASP 6.6.1, with our DFT code for the band gap and the permittivities, and pydefect 0.10.1 for the correction", "known_error": "Hydrogen's levels were 0.09 eV from measured ones on average in eight semiconductors."}, "notes": ["Charges from +1 to −1 were calculated, in a supercell of 48 atoms whose images lie 10.3 Å apart. There, at one mean-value k-point, away from Γ, VASP relaxed 13 defect structures with PBEsol, and then, with r²SCAN, the best at each charge that the defect held. A relaxation stops, often at its first step in the second functional, once it is predicted to gain under 4 meV more in the first or 8 meV in the second, and that gain is counted. One that runs out of steps may have up to 50 meV left. The size correction (after Kumagai and Oba) uses a static permittivity of 11.3 to 12.0 by axis, from our DFT code's perturbation theory with r²SCAN. That functional gives this crystal a direct gap of only 0.37 eV, so the permittivity is a rough one, from a coarse k-mesh that avoids the points of high symmetry.", "VASP then ran HSE06 on three of the defect's structures and on the perfect cell, with the atoms held. Those are the states that were stable in r²SCAN or might become so, and the hybrid hasn't tested any other charge. The valence-band top is the perfect cell's highest level, moved by r²SCAN's step from its k-point to the true top, and the gap of 1.2 eV is HSE06's by our DFT code. These values leave out spin–orbit coupling, which hardly changes the ground state's gap.", "Only its likeliest places were calculated, so a lower one may have been missed. Only the nearest neighbours are listed, so longer bonds may be left out.", "The remaining notes are on the crystal's structure and ground state.", "r²SCAN puts Cu's and Ag's filled d levels too high, so such a compound's gap is typically 0.6 to 1.1 eV too narrow, and can close."], "caution": "Some of these results are doubtful; see the notes after them.", "structure": {"cell": {"a": 5.484, "b": 5.479, "c": 6.722, "alpha": 114.16, "beta": 114.22, "gamma": 89.84}, "sites": [["Cu", "1a", 0, 0, 0], ["Cu", "1a", 0.2061, 0.736, 0.4715], ["Zn", "1a", 0.4732, 0.5179, 0.9916], ["Sn", "1a", 0.7311, 0.2601, 0.4845], ["Se", "1a", 0.5979, 0.1151, 0.7468], ["S", "1a", 0.1143, 0.6496, 0.7428], ["S", "1a", 0.3364, 0.3847, 0.2277], ["S", "1a", 0.8604, 0.8702, 0.2272]], "relaxed_in": "r²SCAN", "starting_structure": "a calculated one from the Materials Project"}, "values": {"host_band_gap_eV": 1.16}, "ground_state": {"method": "r²SCAN", "program": "our DFT code", "energy_above_hull_meV_per_atom": 13, "magnetic_order": "none"}, "notes_on_the_results": {"notes": ["As the Fermi level rises through the gap, the defect's charge seems to go from +1 to −1. (+1/−1) isn't settled: at a charge of 0, the search for a trapped electron found only one that has at most a quarter of its orbital on any one atom, and whose depth this method can't give. Whatever that state's energy, the charges +1 and −1 cross 1.06 eV above the valence-band top and 0.10 eV below the conduction-band bottom, so the donor level is at least that deep. The charge of −1 may not be stable at all, since the state at a charge of 0 may lie lower.", "Counting from the valence-band top, the study from r²SCAN's energies, in the same gap, has (+1/−1) at 0.98 eV.", "At a charge of +1, it has 1 S at 1.37 Å, and one Cu atom has moved 0.8 Å away from it. At a charge of −1, it has 1 Sn at 1.82 Å and 1 Cu at 1.88 Å.", "These further numbers aren't settled. By HSE06's own states, at +1, 0 and −1, (+1/0) lies 0.28 eV inside the conduction band."]}, "run_times": {"this_property": ["Our DFT code, r²SCAN single point (8 atoms, 72 k-points): 13 s on 4 vCPUs (AMD EPYC).", "Our DFT code, HSE06 single point with band energies (8 atoms, 100 k-points, bands at 2 k-points): 2.4 min on 16 vCPUs (AMD EPYC).", "Our DFT code, r²SCAN single point with band energies (8 atoms, 160 k-points, bands at 4 k-points): 27 s on 4 vCPUs (AMD EPYC).", "Our DFT code, r²SCAN DFPT permittivity and Born charges with their ground state (8 atoms, 4×4×4 k-mesh): 95 s on 16 vCPUs (AMD EPYC).", "Our DFT code, r²SCAN DFPT Γ-point phonons with their ground state (8 atoms, 4×4×4 k-mesh): 40 s on 16 vCPUs (AMD EPYC).", "pydefect, finite-size charge corrections, 19 runs: 2 to 4 s each on 4 vCPUs, summing to 53 s.", "Its runs, timed or not, include those on the perfect crystal, and the semilocal search for the defect's structures."]}}